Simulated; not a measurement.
{"formula": "Pb5(PO4)3Cl", "space_group": "P6_3/m", "property": "the electronic and static permittivities, Born charges and optical vibrations at Γ", "method": {"name": "the dielectric response, starting from the crystal as relaxed in r²SCANh", "program": "our DFT code", "run_in": "r²SCANh", "by_quantity": ["birefringence: r²SCANh, of the electrons alone, at long wavelengths; in size", "refractive index: r²SCANh, of the electrons alone, at long wavelengths"], "in_general": "Perturbation theory gives the electronic permittivity and, except in most magnets, the Born charges. Where it can't take the ground state's functional, another stands in. Harmonic vibrations give the ions' part. Against measurements, r²SCAN's electronic permittivity was typically 5% off (HSE06's 2%), at worst 31% high or 66% low, and the top frequency 3%. Across 120 crystals, r²SCAN's static permittivity was typically 4% off below 20, and 21% above. Our DFT code gives the electrons' response and force constants. A repeat uses VASP. Our own scripts take slopes where runs give only forces or Berry phases, impose symmetry and sum rules, find the modes, and apply Gonze and Lee's formulas.", "caveats": ["Our DFT code calculated the response to a field and the vibrations at Γ by perturbation theory in r²SCANh, for the relaxed crystal. The force constants come from a coarser k-mesh than usual, and are corrected by the change that r²SCAN shows between the two. The field's k-mesh was a little too coarse. So the response is corrected by two thirds of the change that r²SCAN shows from that mesh to a converged one, since HSE06's electronic permittivity changed by about that share in our tests.", "Those differ slightly, which adds to the error of any difference between the runs, and can by itself fail a check."]}, "caution": "Some of these results are doubtful; see the notes after them.", "values": {"electronic_permittivity": 3.95, "static_permittivity": null, "refractive_index": 1.987, "birefringence": 0.002, "lowest_optical_vibration_at_Γ_in_cm⁻¹": -41, "highest_vibration_at_Γ_without_the_longitudinal_shift_in_cm⁻¹": 1104, "highest_vibration_at_Γ_with_the_longitudinal_shift_in_cm⁻¹": 1104}, "structure": {"cell": {"a": 10.031, "c": 7.303}, "sites": [["Pb", "4f", "1/3", "2/3", 0.0058], ["Pb", "6h", 0.258, 0.0125, 0.25], ["P", "6h", 0.4115, 0.3784, 0.25], ["O", "6h", 0.141, 0.6532, 0.25], ["O", "6h", 0.5282, 0.1192, 0.25], ["O", "12i", 0.0884, 0.3615, 0.5802], ["Cl", "2b", 0, 0, 0]], "relaxed_in": "r²SCANh", "starting_structure": "a measured one from the Crystallography Open Database"}, "notes_on_the_results": {"notes": ["Our DFT code calculated the response to a field and the vibrations at Γ by perturbation theory in r²SCANh, for the relaxed crystal. The force constants come from a coarser k-mesh than usual, and are corrected by the change that r²SCAN shows between the two. The field's k-mesh was a little too coarse. So the response is corrected by two thirds of the change that r²SCAN shows from that mesh to a converged one, since HSE06's electronic permittivity changed by about that share in our tests. Uncorrected, its mean is 3.93.", "Electronic permittivity ε∞, with the ions held: 3.95 in the plane of a and b and 3.94 along c, with a mean of 3.95. Well below the gap and above the vibrations, the mean gives a refractive index of 1.987, and the birefringence is 0.002, with the lower index for a field along c.", "Born charges in e, as means over directions, with their range over an element's sites: Pb +3.45 to +3.47, P +3.73, O −2.36 to −2.17, Cl −1.81.", "The static permittivity is too unsure to count as a result. A vibration at Γ is imaginary, at 41i cm⁻¹, so in r²SCANh the crystal would distort, unless zero-point motion or heat holds it. The ions' response holds only at a minimum. Moving the atoms along the vibration at 41i cm⁻¹ would lower the space group to P6_3. From the electrons and the real vibrations alone, the static permittivity would be 23.4 in the plane of a and b and 31.8 along c, with a mean of 26.2.", "Optical vibrations at Γ, without the longitudinal shift, run from 41i to 1104 cm⁻¹, and number 123. Other imaginary ones lie at 10i cm⁻¹. The lowest one's kinetic energy is 52% Pb, 37% O and 11% P, and the highest one's 55% O and 45% P. With the field that a long polar wave brings, the polar vibrations reach 1102 cm⁻¹ at most, so the highest frequency is still the 1104 of one that isn't polar.", "By site, the lowest vibration's kinetic energy is 43% Pb2, 34% O3 and 11% P."], "on_the_method": {"caveats": ["The static permittivity is too unsure to count as a result. A vibration at Γ is imaginary, at 41i cm⁻¹, so in r²SCANh the crystal would distort, unless zero-point motion or heat holds it.", "Other imaginary ones lie at 10i cm⁻¹."]}}, "run_times": {"this_calculation": ["Our DFT code, r²SCANh DFPT Γ-point phonons with their ground state (42 atoms, 12 k-points): 85 min on 32 vCPUs (Intel Xeon).", "Our DFT code, r²SCAN DFPT Γ-point phonons with their ground state, 2 runs (42 atoms): 1.8 min (12 k-points) and 2.6 min (36 k-points) on 16 vCPUs.", "Our DFT code, r²SCANh single point (42 atoms, 2×2×2 k-mesh): 28 s on 16 vCPUs (AMD EPYC).", "Our DFT code, r²SCANh DFPT permittivity and Born charges with their ground state (42 atoms, 2×2×2 k-mesh): 13 min on 32 vCPUs (Intel Xeon).", "Our DFT code, r²SCAN DFPT permittivity and Born charges with their ground state (42 atoms, 2×2×2 k-mesh): 2.3 min on 16 vCPUs (AMD EPYC).", "Our DFT code, r²SCAN DFPT permittivity and Born charges with their ground state (42 atoms, 36 k-points, further k-points of its own for the field's response): 32 s on 16 vCPUs (AMD EPYC).", "Together these used 54 vCPU-hours."]}}